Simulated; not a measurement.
{"formula": "TaV2O6", "space_group": "Amm2", "property": "electric field gradients and quadrupole couplings", "method": {"name": "r²SCAN+U (U = 1 eV on V)", "program": "dft", "known_error": "In our tests on 74 crystals, none a known magnet or with a U, 83 quadrupole couplings lay typically 10% from the measured ones, but small ones can be far off, and in four salts with nearly degenerate d orbitals Fe's Mössbauer splittings were mostly 1.6 to 3 times too large."}, "notes": ["The gradients are for atoms at rest. Vzz is the tensor's principal value of largest size. A coupling is the size of eQVzz/h, for the isotope's tabulated quadrupole moment Q (Stone, IAEA, INDC(NDS)-0833, 2021). A site's number counts its element's sites in the structure's order.", "Spin–orbit coupling is left out, which can move the gradients at and beside Ta. In our tests it moved some heavy elements' by next to nothing, and Bi's in Bi₂Se₃ by over half.", "The gradients are those of the magnetic state, whose order, uneven filling of the orbitals or slight distortion can give a site a gradient or an asymmetry that the structure's symmetry forbids. Where it makes a site's atoms differ, the largest is given. An NQR line leaves out the hyperfine field of that order, which would split it.", "The remaining notes are on the crystal's structure and ground state.", "In our tests on oxides, the gap in r²SCAN with a U missed measured ones by 0.5 eV on average, and was about as often too wide as too narrow.", "r²SCAN+U can choose the wrong magnetic order, or give one to a crystal that really has none.", "With a U, an order of the d orbitals can distort a crystal far more than it really does."], "caution": "Some of these results are doubtful; see the notes after them.", "values": {"sites": {"Ta1": {"Vzz_1e21_V_per_m2": 20.6, "asymmetry": 0.02, "isotope": "181Ta", "quadrupole_coupling_size_MHz": 1582, "highest_NQR_line_MHz": 339}, "Ta2": {"Vzz_1e21_V_per_m2": 15.2, "asymmetry": 0.09, "isotope": "181Ta", "quadrupole_coupling_size_MHz": 1163, "highest_NQR_line_MHz": 249}, "V1": {"Vzz_1e21_V_per_m2": -7.36, "asymmetry": 0.09, "Vzz_axis": "towards a neighbouring O", "isotope": "51V", "quadrupole_coupling_size_MHz": 9.25, "highest_NQR_line_MHz": 1.98}, "V2": {"Vzz_1e21_V_per_m2": 7.06, "asymmetry": 0.09, "Vzz_axis": "along c (towards a neighbouring O)", "isotope": "51V", "quadrupole_coupling_size_MHz": 8.87, "highest_NQR_line_MHz": 1.9}, "O1": {"Vzz_1e21_V_per_m2": -2.21, "asymmetry": 0.16, "isotope": "17O", "quadrupole_coupling_size_MHz": 1.37, "highest_NQR_line_MHz": 0.409}, "O2": {"Vzz_1e21_V_per_m2": -1.48, "asymmetry": 0.06, "isotope": "17O", "quadrupole_coupling_size_MHz": 0.916, "highest_NQR_line_MHz": 0.275}, "O3": {"Vzz_1e21_V_per_m2": 3.68, "asymmetry": 0.31, "isotope": "17O", "quadrupole_coupling_size_MHz": 2.28, "highest_NQR_line_MHz": 0.67}, "O4": {"Vzz_1e21_V_per_m2": -2.31, "asymmetry": 0.82, "isotope": "17O", "quadrupole_coupling_size_MHz": 1.43, "highest_NQR_line_MHz": 0.389}, "O5": {"Vzz_1e21_V_per_m2": -3.0, "asymmetry": 0.07, "isotope": "17O", "quadrupole_coupling_size_MHz": 1.86, "highest_NQR_line_MHz": 0.556}, "O6": {"Vzz_1e21_V_per_m2": 3.32, "asymmetry": 0.62, "isotope": "17O", "quadrupole_coupling_size_MHz": 2.05, "highest_NQR_line_MHz": 0.578}}}, "structure": {"cell": {"a": 9.049, "b": 6.5, "c": 6.526}, "sites": [["Ta", "2a", 0, 0, 0], ["Ta", "2b", 0.5, 0, 0.4671], ["V", "4c", 0.1658, 0, 0.4961], ["V", "4c", 0.3328, 0, 0.9718], ["O", "2a", 0, 0, 0.2915], ["O", "2a", 0, 0, 0.684], ["O", "4c", 0.3346, 0, 0.2878], ["O", "4c", 0.3391, 0, 0.697], ["O", "4e", 0.5, 0.195, 0.9948], ["O", "8f", 0.1686, 0.1967, 0.9867]], "relaxed_in": "r²SCAN+U (U = 1 eV on V)", "starting_structure": "a calculated one from the Alexandria database"}, "ground_state": {"method": "r²SCAN+U", "program": "dft", "energy_above_hull_meV_per_atom": 7, "magnetic_order": "ferromagnetic"}, "notes_on_the_results": {"notes": ["By Löwdin's projections, V1's d orbitals hold 3.22 electrons, and dxy + dx²−y² − (dxz + dyz)/2 − dz² is −0.58, with z along the axis of Vzz; V2's d orbitals hold 3.14 electrons, and dxy + dx²−y² − (dxz + dyz)/2 − dz² is +0.54, with z along the axis of Vzz. These counts move charge from anions to cations, so they compare only between sites with like neighbours, and to about 0.03 electron. A positive imbalance makes Vzz more positive, but uneven p orbitals, which aren't counted, often outweigh it.", "Where the asymmetry is near 1, Vzz's sign and axis say little.", "The remaining notes are on the crystal's structure and ground state.", "The crystal's relaxation began in space group P4_2/mnm with 18 atoms in the primitive cell, and didn't keep that symmetry.", "The electrons with a U may settle in several states, and this is the lowest that a search found in this cell."]}, "run_times": {"this_property": ["r²SCAN+U single point with electric field gradients (18 atoms, 196 k-points, spin-polarised): 38 s on 16 vCPUs (AMD EPYC).", "r²SCAN+U single point (18 atoms, 196 k-points, spin-polarised): 43 s on 16 vCPUs (AMD EPYC).", "Together these used 22 vCPU-minutes."]}}